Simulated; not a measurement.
{"formula": "SrSm2Al2O7", "space_group": "I4/mmm", "property": "orbital make-up of the electronic states", "method": {"name": "r²SCAN, with Löwdin's projections of the states", "program": "our DFT code", "known_error": "In our tests on 61 crystals, our DFT code and VASP agreed within 0.05 eV on a centre and 1 point on a share nine times in ten, but another choice of orbitals often changes a share by 10 to 60% of itself, and typically moves a centre by 0.1 eV, or by 0.3 for an early metal's d and 0.7 for a metal's p."}, "notes": ["Our DFT code projects the states on free atoms' orbitals, made orthogonal by Löwdin's method, and our own script averages over energy, so counts and shares are approximate.", "A shell's centre is the mean energy of the middle 80% of its filled states, over all its element's atoms, and its marks are the means around their 10% and 90% points. Its count includes its share of the bonds, so a formally empty shell has one too.", "What a shell has below the lowest energy that is counted, as in the 2s bands of N, O and F, is left out, so its count can be short.", "Energies are from the valence-band top, and states are counted down to −12 eV. A shell may have gaps between its marks, so its centre is a mean and needn't be a level. Weight in a distant band can pull a mark far out, and the centre too.", "The shares of the highest filled and the lowest empty state are means over any states that are degenerate with them. Those within 0.3 eV can differ, since a flatter band nearby can outweigh that state.", "The rest of the states lies in shells that aren't named, such as most elements' outer s, or in no orbital, as between the atoms. Most metals' empty p shells aren't projected on, so their neighbours' counts and shares take in part of that weight.", "The empty d shell of Sr is projected on for the shares, and not for the counts.", "The d shells of Sr and Sm are wide enough to take in part of the neighbours' states, so their weight in the filled states can be too high.", "The remaining notes are on the crystal's structure and ground state.", "Sm is calculated as trivalent, with its 4f electrons held in the core, so their moment and levels are left out. Its PAW file is pslibrary's, regenerated with an added f projector that was set by agreement with VASP.", "The gap in r²SCAN is usually too narrow, but the 4f levels that are left out, above all Pr's and Tb's, can really lie inside a wide gap, and make the real one narrower still."], "values": {"filled_shells": {"Sm 5d": {"electrons_per_atom": 1.3, "centre_eV": -2.45, "lower_mark_eV": -4.4, "upper_mark_eV": -1.0}, "Al 3p": {"electrons_per_atom": 0.7, "centre_eV": -3.79, "lower_mark_eV": -5.3, "upper_mark_eV": -1.9}, "O 2p": {"electrons_per_atom": 5.1, "centre_eV": -2.07, "lower_mark_eV": -4.5, "upper_mark_eV": -0.5}}, "shares_within_0.3_eV_of_the_valence_band_top_percent": {"O 2p": 94, "Sm 5d": 3, "Sr 4d": 1, "the rest": 2}, "shares_within_0.3_eV_of_the_conduction_band_bottom_percent": {"Sm 5d": 73, "O 2p": 11, "Sr 4d": 9, "the rest": 7}, "shares_of_the_highest_filled_state_percent": {"O 2p": 95, "Sm 5d": 5, "the rest": 1}, "shares_of_the_lowest_empty_state_percent": {"Sm 5d": 72, "Sr 4d": 12, "O 2p": 8, "the rest": 7}}, "structure": {"cell": {"a": 3.71, "c": 19.926}, "sites": [["Sr", "2a", 0, 0, 0], ["Sm", "4e", 0, 0, 0.1811], ["Al", "4e", 0, 0, 0.4065], ["O", "2b", 0, 0, 0.5], ["O", "4e", 0, 0, 0.2973], ["O", "8g", 0, 0.5, 0.103]], "relaxed_in": "r²SCAN", "starting_structure": "a calculated one from the Open Quantum Materials Database"}, "ground_state": {"method": "r²SCAN", "program": "our DFT code", "energy_above_hull_meV_per_atom": 0, "magnetic_order_without_4f_moments": "none"}, "run_times": {"this_property": ["Our DFT code, r²SCAN single point with density of states, 2 runs (12 atoms, 7×7×7 k-mesh, 15×15×15 k-mesh for the density of states): 11 to 24 s each on 16 vCPUs.", "Of these, the runs added for the analysis of the shells (methods run: r²SCAN) used 6.4 vCPU-minutes.", "Of these, the runs added for the analysis of the band edges (methods run: r²SCAN) used 2.9 vCPU-minutes.", "A calculation may also rest on runs that weren't added for it."]}}